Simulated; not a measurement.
{"formula": "CaRuO3", "space_group": "Cmcm", "property": "Bader charges", "method": {"name": "r²SCAN, with Bader's analysis of the density", "program": "our DFT code", "known_error": "In our tests on over 100 crystals, our DFT code's and VASP's mean charges of an element differed by 0.01 e in the median, and by about 0.3 e at most, in perchlorates, where our DFT code's match a calculation with all the electrons."}, "notes": ["A Bader charge is not an oxidation state: in a salt it's usually smaller, and in an alloy it also counts how the atoms share the space.", "Our own script averages the atoms' charges, and gives any maximum of the density on a bond between two like atoms of a non-metal or metalloid to those atoms.", "The remaining notes are on the crystal's structure and ground state.", "r²SCAN can choose the wrong magnetic order, or give one to a crystal that really has none."], "caution": "The crystal's structure or ground state is in some doubt; see the notes after the results.", "values": {"mean_charges_e": {"Ca": 1.58, "Ru": 1.81, "O": -1.13}, "mean_basin_volumes_Å3": {"Ca": 10.7, "Ru": 10.8, "O": 11.4}}, "structure": {"cell": {"a": 3.132, "b": 9.772, "c": 7.289}, "sites": [["Ca", "4c", 0, 0.2499, 0.25], ["Ru", "4a", 0, 0, 0], ["O", "4c", 0, 0.929, 0.25], ["O", "8f", 0, 0.3728, 0.5514]], "relaxed_in": "r²SCAN", "starting_structure": "a calculated one from the Alexandria database"}, "ground_state": {"method": "r²SCAN", "program": "our DFT code", "energy_above_hull_meV_per_atom": 0, "magnetic_order": "antiferromagnetic"}, "notes_on_the_results": {"notes": ["The remaining notes are on the crystal's structure and ground state.", "Without a U, the gap in r²SCAN of a compound with moments on an open d shell can be several times too narrow.", "The ground state leaves out spin–orbit coupling, which is strong on Ru, and can change or remove the moments, and with them the order and any gap."]}, "run_times": {"this_property": ["Our DFT code, r²SCAN single point with Bader charges (20 atoms, 180 k-points, spin-polarised): 29 s on 16 vCPUs (AMD EPYC)."]}}